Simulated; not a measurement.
{"formula": "PbIn2ThTe4", "space_group": "P2/m", "property": "electric field gradients and quadrupole couplings", "method": {"name": "r²SCAN+rVV10", "program": "dft", "known_error": "In our tests on 74 crystals, 83 quadrupole couplings of various elements lay typically 10% from the measured ones, and within 25% four times in five, though small ones can be far off."}, "notes": ["The gradients are for atoms at rest. Vzz is the tensor's principal value of largest size. A coupling is the size of eQVzz/h, for the isotope's tabulated quadrupole moment Q (Stone, IAEA, INDC(NDS)-0833, 2021). A site's number counts its element's sites in the structure's order.", "Spin–orbit coupling is left out, which can move the gradients at and beside Pb, In, Th and Te. In our tests it moved some heavy elements' by next to nothing, and Bi's in Bi₂Se₃ by over half.", "We haven't compared a gradient at Pb and Th with measurement, so the known error doesn't cover it.", "The remaining notes are on the crystal's structure and ground state.", "The ground state's two gaps alone don't show whether spin–orbit coupling has inverted the bands.", "Without spin–orbit coupling, the gap in r²SCAN+rVV10 of a compound of Pb, Bi or Po can be far wider than the real one, as it is in PbTe and Bi₂Te₃.", "With spin–orbit coupling a gap in r²SCAN+rVV10 is usually too narrow, unless the bands are inverted, so it needn't be nearer the real one than the gap without."], "caution": "Some of these results are doubtful; see the notes after them.", "structure": {"cell": {"a": 7.878, "b": 4.546, "c": 8.297, "beta": 108.07}, "sites": [["Pb", "1a", 0, 0, 0], ["In", "1f", 0, 0.5, 0.5], ["In", "1g", 0.5, 0, 0.5], ["Th", "1e", 0.5, 0.5, 0], ["Te", "2m", 0.2674, 0, 0.7694], ["Te", "2n", 0.2582, 0.5, 0.234]], "relaxed_in": "r²SCAN+rVV10", "starting_structure": "a calculated one from the Alexandria database"}, "values": {"sites": {"Pb": {"Vzz_1e21_V_per_m2": 8.81, "asymmetry": 0.17}, "In1": {"Vzz_1e21_V_per_m2": -1.6, "asymmetry": 0.3, "Vzz_axis": "towards a neighbouring Te", "isotope": "115In", "quadrupole_coupling_size_MHz": 29.8, "highest_NQR_line_MHz": 4.93}, "In2": {"Vzz_1e21_V_per_m2": 1.15, "asymmetry": 0.82, "Vzz_axis": "towards a neighbouring Te", "isotope": "115In", "quadrupole_coupling_size_MHz": 21.4, "highest_NQR_line_MHz": 3.36}, "Th": {"Vzz_1e21_V_per_m2": -10.3, "asymmetry": 0.51, "isotope": "229Th", "quadrupole_coupling_size_MHz": 778, "highest_NQR_line_MHz": 223}, "Te1": {"Vzz_1e21_V_per_m2": 8.77, "asymmetry": 0.43}, "Te2": {"Vzz_1e21_V_per_m2": -13.3, "asymmetry": 0.25}}}, "ground_state": {"method": "r²SCAN+rVV10", "program": "dft", "energy_above_hull_meV_per_atom": 50, "magnetic_order": "none"}, "notes_on_the_results": {"notes": ["By Löwdin's projections, In1's p orbital along the axis of Vzz holds 0.38 electrons, and the two across it 0.35 each on average; In2's p orbital along the axis of Vzz holds 0.40 electrons, and the two across it 0.42 each on average. These counts move charge from anions to cations, so they compare only between sites with like neighbours, and to about 0.03 electron. In our tests an imbalance of under 0.2 electron followed the gradient poorly.", "Where the asymmetry is near 1, Vzz's sign and axis say little."]}, "run_times": {"this_property": ["r²SCAN+rVV10 single point with electric field gradients (8 atoms, 140 k-points): 33 s on 4 vCPUs (Intel Xeon).", "r²SCAN+rVV10 single point (8 atoms, 140 k-points): 61 s on 4 vCPUs (Intel Xeon).", "Together these used 6.3 vCPU-minutes."]}}